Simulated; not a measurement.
{"material": "amorphous Mg₀.₉Ge₀.₁O₀.₆₇N₀.₂₉ on Si", "family": "amorphous insulators on silicon, germanium and other cubic channels", "design": {"channel": "Si", "host": "Mg", "guest": "Ge", "share": 0.1, "nitrogen": 0.3}, "what": "one cell of amorphous Mg₀.₉Ge₀.₁O₀.₆₇N₀.₂₉", "formula": "Mg62Ge7N20O46", "method": "Quenched from the melt with the learned potential PET-MAD, which also gave the vibrations, and relaxed with its cell in r²SCAN (our DFT code). The gap with vibrations is from one snapshot, so its difference from the gap at rest is noisy. A gap is at Γ. It passes over one filled level for every 20 anions, and up to as many empty ones that are spread over fewer than ten atoms. The optical permittivity is from r²SCAN in VASP.", "check_against_measurements": {"summary": "This method failed its check, against internal photoemission from one group on 12 channels and photoemission from seven groups on silicon. Between channels, a change in the insulator's conduction edge over the channel's valence edge was 0.68 eV off (root mean square), where 0.5 was allowed and predicting no change gives 0.70. A change of insulator was 0.69 eV off for electrons, against 0.64, and 0.87 for holes, against 0.92. Without silica, both were about twice as far off as predicting no change. Against internal photoemission, the conduction edges of insulators other than silica lay 0.5 eV too low on silicon, on average, and 0.5 eV too high on germanium. Barriers for holes were 0.7 eV too high on average, and Al₂O₃'s and HfO₂'s on silicon 0.9 to 2.3 eV too high. Nine of the alloy channels weren't compared, SiGe among them. The channel's gap, which the barrier for electrons subtracts, is unchecked, as are the density, the permittivity and the bonds.", "properties": {}}, "caveats": ["By our own rule, a cell is partly crystallised if its cations' strongest Bragg peak is over half a perfect crystal's. Glassy ones have 0.15 to 0.4 of it, and some lie between.", "The hybrid's gaps of these glasses can miss those of real films by about 2 eV either way. Silica's is 9.9 eV against a measured 8.9 (Afanas'ev and Stesmans, 2000)."], "quench_ps": 13.8, "partly_crystallised": false, "density_g_cm3": 3.149, "optical_permittivity_zz": 3.527, "gap_ev": {"r2scan": 2.147, "hse06": 2.887, "dielectric_dependent_pbe0": 3.873, "dielectric_dependent_pbe0_with_vibrations": 3.57}, "cations": {"Ge": {"anions_around": 3.857, "median_bond_angstrom": 1.839}, "Mg": {"anions_around": 4.387, "median_bond_angstrom": 2.05}}, "largest_force_left_ev_angstrom": 0.034, "structure_from_learned_potential": {"lattice_angstrom": [[11.694, 0.0, 0.0], [0.0, 11.694, 0.0], [0.0, 0.0, 11.694]], "sites_fractional": [["Mg", 0.119, 0.7704, 0.8663], ["O", 0.5857, 0.148, 0.0181], ["Mg", 0.5501, 0.1219, 0.8595], ["O", 0.378, 0.466, 0.2595], ["N", 0.6216, 0.9159, 0.0869], ["Mg", 0.0267, 0.9694, 0.732], ["O", 0.9732, 0.9437, 0.3846], ["Mg", 0.2063, 0.5327, 0.9035], ["Mg", 0.8689, 0.3239, 0.3421], ["O", 0.8315, 0.5984, 0.8082], ["N", 0.8796, 0.0312, 0.6618], ["Mg", 0.0665, 0.4831, 0.2301], ["Mg", 0.133, 0.9321, 0.4559], ["Mg", 0.9317, 0.1948, 0.6311], ["N", 0.9402, 0.4916, 0.6037], ["O", 0.9896, 0.4378, 0.3777], ["Mg", 0.7913, 0.2851, 0.8102], ["Mg", 0.5711, 0.2928, 0.6919], ["N", 0.3228, 0.9491, 0.0051], ["Mg", 0.937, 0.4267, 0.9923], ["N", 0.2004, 0.4874, 0.5225], ["O", 0.7901, 0.3826, 0.2079], ["Mg", 0.9793, 0.1616, 0.9354], ["O", 0.2871, 0.0008, 0.5551], ["Mg", 0.086, 0.2025, 0.1979], ["N", 0.9683, 0.5642, 0.1088], ["O", 0.9483, 0.2396, 0.7879], ["N", 0.3343, 0.2368, 0.4322], ["O", 0.4253, 0.0548, 0.7765], ["Mg", 0.0654, 0.9667, 0.2365], ["Mg", 0.9959, 0.1466, 0.42], ["Mg", 0.322, 0.3979, 0.6337], ["O", 0.0935, 0.6666, 0.7342], ["Ge", 0.0569, 0.6879, 0.0775], ["O", 0.1713, 0.3494, 0.209], ["O", 0.297, 0.4336, 0.0152], ["Mg", 0.9875, 0.5327, 0.7692], ["Mg", 0.4632, 0.6443, 0.7907], ["Mg", 0.2197, 0.1714, 0.5459], ["Mg", 0.6995, 0.5042, 0.8514], ["O", 0.829, 0.7636, 0.5995], ["Mg", 0.7335, 0.8031, 0.1752], ["O", 0.0717, 0.8768, 0.6014], ["Mg", 0.8398, 0.2304, 0.1289], ["Mg", 0.7828, 0.6042, 0.6451], ["O", 0.0112, 0.0016, 0.8937], ["Mg", 0.3283, 0.1905, 0.8177], ["Mg", 0.2661, 0.4016, 0.3611], ["Mg", 0.8021, 0.0245, 0.8212], ["O", 0.5549, 0.1643, 0.5645], ["Mg", 0.3424, 0.7729, 0.0161], ["N", 0.6185, 0.8126, 0.3111], ["Mg", 0.2511, 0.7674, 0.2503], ["Mg", 0.1098, 0.2953, 0.7826], ["Ge", 0.3045, 0.0288, 0.1291], ["Mg", 0.5597, 0.6086, 0.0718], ["Ge", 0.626, 0.9058, 0.4262], ["O", 0.5119, 0.629, 0.4451], ["O", 0.2501, 0.2585, 0.6892], ["O", 0.8226, 0.6704, 0.2963], ["Mg", 0.6141, 0.8193, 0.9496], ["Mg", 0.8914, 0.5782, 0.4276], ["O", 0.1815, 0.192, 0.9073], ["O", 0.7055, 0.4004, 0.711], ["O", 0.545, 0.5368, 0.9133], ["N", 0.822, 0.2381, 0.4933], ["Mg", 0.4487, 0.0403, 0.6117], ["Mg", 0.2357, 0.6067, 0.6674], ["Mg", 0.532, 0.191, 0.1831], ["Ge", 0.2993, 0.1267, 0.3244], ["O", 0.5996, 0.6594, 0.6752], ["O", 0.2401, 0.7952, 0.4224], ["Mg", 0.6914, 0.1679, 0.3864], ["Mg", 0.6109, 0.3126, 0.9807], ["O", 0.6212, 0.5638, 0.2249], ["Mg", 0.371, 0.9151, 0.8446], ["O", 0.7344, 0.5359, 0.4914], ["Mg", 0.8341, 0.0172, 0.2902], ["N", 0.4803, 0.3856, 0.5745], ["Mg", 0.1718, 0.0195, 0.9391], ["Mg", 0.4787, 0.7321, 0.5668], ["O", 0.33, 0.5152, 0.7761], ["N", 0.1935, 0.6767, 0.0004], ["O", 0.4613, 0.779, 0.8902], ["O", 0.7093, 0.1211, 0.2098], ["Mg", 0.7979, 0.559, 0.17], ["Mg", 0.7923, 0.3913, 0.5663], ["Ge", 0.6921, 0.0473, 0.0698], ["Mg", 0.2915, 0.5643, 0.1379], ["O", 0.2018, 0.9054, 0.8027], ["O", 0.7114, 0.6901, 0.0371], ["O", 0.1855, 0.5991, 0.2646], ["Mg", 0.8797, 0.9192, 0.5305], ["Mg", 0.4942, 0.8604, 0.1968], ["Mg", 0.2355, 0.8595, 0.6454], ["O", 0.7362, 0.8592, 0.84], ["Ge", 0.4848, 0.2763, 0.4653], ["N", 0.1506, 0.0916, 0.3593], ["Mg", 0.9266, 0.9368, 0.024], ["N", 0.407, 0.7047, 0.1593], ["O", 0.087, 0.7982, 0.193], ["Mg", 0.9516, 0.7785, 0.3058], ["Mg", 0.6682, 0.6517, 0.3678], ["O", 0.5251, 0.3501, 0.1089], ["O", 0.9938, 0.2746, 0.0611], ["N", 0.7378, 0.006, 0.4438], ["O", 0.9766, 0.778, 0.9707], ["Mg", 0.1666, 0.6405, 0.4223], ["N", 0.3482, 0.9608, 0.269], ["Mg", 0.3667, 0.9044, 0.4324], ["O", 0.3454, 0.7318, 0.665], ["Mg", 0.3604, 0.345, 0.1481], ["Mg", 0.7265, 0.1066, 0.5974], ["N", 0.5687, 0.2707, 0.3396], ["N", 0.8232, 0.0847, 0.9967], ["Mg", 0.6184, 0.3997, 0.2391], ["Mg", 0.4189, 0.4293, 0.8986], ["Mg", 0.6919, 0.8082, 0.6871], ["N", 0.5189, 0.8966, 0.5373], ["O", 0.8789, 0.8985, 0.1818], ["O", 0.1379, 0.053, 0.1143], ["O", 0.0649, 0.2626, 0.5415], ["O", 0.6864, 0.155, 0.7679], ["O", 0.7655, 0.3763, 0.9484], ["O", 0.0117, 0.6913, 0.4417], ["N", 0.3498, 0.1712, 0.1784], ["Mg", 0.998, 0.7251, 0.6039], ["Mg", 0.827, 0.7229, 0.9151], ["O", 0.9301, 0.1734, 0.2701], ["Mg", 0.1526, 0.3325, 0.0122], ["Mg", 0.5754, 0.5222, 0.5533], ["Ge", 0.0547, 0.4242, 0.5252], ["N", 0.0731, 0.4333, 0.88], ["Mg", 0.4632, 0.6017, 0.2914], ["O", 0.4831, 0.2827, 0.846]]}, "structure_after_r2scan": {"lattice_angstrom": [[11.57, -0.036, -0.036], [-0.036, 11.697, -0.007], [-0.036, -0.007, 11.812]], "sites_fractional": [["Mg", 0.1164, 0.7716, 0.867], ["O", 0.584, 0.1474, 0.0171], ["Mg", 0.5533, 0.1214, 0.8589], ["O", 0.3804, 0.4658, 0.259], ["N", 0.6214, 0.9147, 0.0866], ["Mg", 0.032, 0.9723, 0.7302], ["O", 0.9721, 0.9406, 0.3846], ["Mg", 0.2054, 0.534, 0.9042], ["Mg", 0.8695, 0.3236, 0.3432], ["O", 0.8295, 0.5999, 0.8068], ["N", 0.8831, 0.0333, 0.6597], ["Mg", 0.0663, 0.4835, 0.2316], ["Mg", 0.1343, 0.9299, 0.4541], ["Mg", 0.9335, 0.1973, 0.6296], ["N", 0.9415, 0.4908, 0.6041], ["O", 0.9914, 0.4381, 0.379], ["Mg", 0.7913, 0.2856, 0.8097], ["Mg", 0.5714, 0.2907, 0.6907], ["N", 0.3208, 0.949, 0.0063], ["Mg", 0.9354, 0.4277, 0.9943], ["N", 0.2021, 0.4878, 0.524], ["O", 0.7904, 0.3819, 0.209], ["Mg", 0.9779, 0.1628, 0.9362], ["O", 0.2904, 0.9997, 0.5546], ["Mg", 0.0865, 0.2017, 0.1977], ["N", 0.9684, 0.5639, 0.1094], ["O", 0.9486, 0.2378, 0.7873], ["N", 0.3326, 0.2365, 0.4309], ["O", 0.4268, 0.0533, 0.7768], ["Mg", 0.061, 0.965, 0.2349], ["Mg", 0.9954, 0.1432, 0.4196], ["Mg", 0.321, 0.3967, 0.634], ["O", 0.0913, 0.6681, 0.7356], ["Ge", 0.0554, 0.6891, 0.0774], ["O", 0.1711, 0.3504, 0.2077], ["O", 0.2976, 0.4356, 0.0153], ["Mg", 0.985, 0.5325, 0.7695], ["Mg", 0.4615, 0.6449, 0.7896], ["Mg", 0.221, 0.1709, 0.5463], ["Mg", 0.6982, 0.5034, 0.8497], ["O", 0.8268, 0.7649, 0.5988], ["Mg", 0.7348, 0.8029, 0.1741], ["O", 0.0724, 0.8778, 0.5996], ["Mg", 0.8394, 0.2296, 0.1312], ["Mg", 0.7791, 0.6067, 0.6454], ["O", 0.0082, 0.002, 0.8906], ["Mg", 0.329, 0.1894, 0.8173], ["Mg", 0.2677, 0.4018, 0.3605], ["Mg", 0.8076, 0.0244, 0.8192], ["O", 0.5541, 0.1629, 0.5633], ["Mg", 0.3422, 0.7736, 0.0172], ["N", 0.6216, 0.8132, 0.3123], ["Mg", 0.2522, 0.7661, 0.2506], ["Mg", 0.1099, 0.2963, 0.7862], ["Ge", 0.3045, 0.028, 0.13], ["Mg", 0.5604, 0.6084, 0.0716], ["Ge", 0.6293, 0.9047, 0.4283], ["O", 0.5106, 0.6288, 0.4435], ["O", 0.2486, 0.2567, 0.6904], ["O", 0.8253, 0.6688, 0.2981], ["Mg", 0.6123, 0.8198, 0.9491], ["Mg", 0.8934, 0.5775, 0.4302], ["O", 0.1827, 0.1928, 0.909], ["O", 0.7059, 0.3998, 0.7113], ["O", 0.5443, 0.5382, 0.9127], ["N", 0.8217, 0.2398, 0.4934], ["Mg", 0.4522, 0.0375, 0.6139], ["Mg", 0.2321, 0.6049, 0.6686], ["Mg", 0.5319, 0.1905, 0.1831], ["Ge", 0.2994, 0.1262, 0.3238], ["O", 0.5975, 0.6578, 0.6738], ["O", 0.2445, 0.7946, 0.4205], ["Mg", 0.6909, 0.1687, 0.3878], ["Mg", 0.6103, 0.3122, 0.9817], ["O", 0.6226, 0.5649, 0.2246], ["Mg", 0.3689, 0.9166, 0.8477], ["O", 0.7338, 0.5364, 0.4915], ["Mg", 0.8311, 0.0158, 0.2902], ["N", 0.48, 0.3838, 0.5748], ["Mg", 0.1699, 0.0208, 0.9413], ["Mg", 0.4755, 0.7293, 0.5654], ["O", 0.3282, 0.5143, 0.7766], ["N", 0.1921, 0.6781, 0.9997], ["O", 0.4581, 0.7792, 0.889], ["O", 0.7075, 0.1207, 0.2088], ["Mg", 0.7995, 0.5571, 0.1737], ["Mg", 0.7918, 0.3922, 0.5671], ["Ge", 0.6911, 0.0471, 0.0694], ["Mg", 0.2916, 0.564, 0.139], ["O", 0.1998, 0.9074, 0.8014], ["O", 0.7107, 0.692, 0.0356], ["O", 0.1876, 0.5981, 0.2671], ["Mg", 0.8824, 0.9197, 0.5315], ["Mg", 0.4961, 0.8618, 0.1978], ["Mg", 0.2367, 0.8602, 0.6461], ["O", 0.7326, 0.8603, 0.8364], ["Ge", 0.4842, 0.2756, 0.4653], ["N", 0.1498, 0.0869, 0.3563], ["Mg", 0.9268, 0.9387, 0.0239], ["N", 0.4084, 0.7058, 0.1588], ["O", 0.0879, 0.7965, 0.1938], ["Mg", 0.9544, 0.777, 0.3088], ["Mg", 0.6698, 0.6519, 0.3684], ["O", 0.5259, 0.3497, 0.1091], ["O", 0.9924, 0.2749, 0.0615], ["N", 0.7395, 0.0081, 0.4435], ["O", 0.9746, 0.7796, 0.9723], ["Mg", 0.1704, 0.6398, 0.4236], ["N", 0.3535, 0.9636, 0.2699], ["Mg", 0.3704, 0.9056, 0.432], ["O", 0.3431, 0.7298, 0.6639], ["Mg", 0.3597, 0.3453, 0.1486], ["Mg", 0.7282, 0.1069, 0.5959], ["N", 0.5671, 0.2703, 0.3397], ["N", 0.8224, 0.0851, 0.9961], ["Mg", 0.6161, 0.4003, 0.2403], ["Mg", 0.418, 0.4292, 0.8978], ["Mg", 0.6867, 0.8122, 0.6829], ["N", 0.5255, 0.8933, 0.5425], ["O", 0.8814, 0.9011, 0.1811], ["O", 0.1337, 0.0515, 0.1136], ["O", 0.0665, 0.2625, 0.5375], ["O", 0.6871, 0.1543, 0.7651], ["O", 0.7649, 0.3767, 0.9467], ["O", 0.0149, 0.6912, 0.444], ["N", 0.3471, 0.1719, 0.178], ["Mg", 0.9978, 0.7258, 0.604], ["Mg", 0.8246, 0.7241, 0.9129], ["O", 0.9294, 0.1735, 0.2711], ["Mg", 0.152, 0.3335, 0.0132], ["Mg", 0.5732, 0.5217, 0.5507], ["Ge", 0.0557, 0.4233, 0.5254], ["N", 0.0707, 0.4339, 0.8814], ["Mg", 0.4639, 0.6035, 0.2902], ["O", 0.4836, 0.2825, 0.8459]]}, "run_times": ["r²SCAN and HSE06 on the channel's crystal in our DFT code (8 atoms): 26 s on 16 vCPUs (Intel Xeon).", "melt, quench and vibrations of the glass with PET-MAD, 6 runs (135 atoms): 2,316 to 2,453 s each on 4 vCPUs (AMD EPYC).", "r²SCAN relaxation of the glass in our DFT code, 6 runs (135 atoms): 157 to 928 s each on 16 vCPUs (Intel Xeon).", "levels of the glass in our DFT code, once with HSE06 and twice with dielectric-dependent PBE0, 6 runs (135 atoms): 361 to 932 s each on 16 vCPUs (AMD EPYC, Intel Xeon).", "melt and quench of the insulator on the channel with PET-MAD, 10 runs (253 atoms): 505 to 1,545 s each on 16 vCPUs (AMD EPYC, Intel Xeon).", "r²SCAN relaxation of the stack in our DFT code, 10 runs (253 atoms): 168 to 289 s each on 16 vCPUs (AMD EPYC, Intel Xeon)."]}